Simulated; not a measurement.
{"film": "amorphous In–Zn oxide (In:Zn = 1:5)", "defect": "one added H", "series": "Added H atoms in amorphous In–Zn oxide (In:Zn = 1:5), from site to site", "method": "Plane-wave PAW DFT in our DFT code, at the one k-point (¼, ¼, ¼) and at the film's own fixed lattice. r²SCAN found the structures, with the middle of a smooth cutoff at 330 eV in the searches and then at 540 eV. HSE06, DD-PBE0 and HISS are single points at those structures, at 510 eV. DD-PBE0 has 1/ε∞ = 0.253 of exact exchange, by the film's calculated ε∞, and HISS is a double range-separated hybrid. An even number of electrons was relaxed without spin, and then tested for a lower magnetic state in r²SCAN, but in the hybrids only at saddles with a narrow gap. \"HSE06, relaxed\" is no single point, but has each structure converged again in HSE06. At each charge DFT relaxed starting structures about the site, and for a full shell that stayed there a learned potential proposed more. The lowest form at the site was taken, which needn't be the lowest in the cell. Where hops were searched, it then settled, step by step, into any lower minimum that it reaches with its electrons kept, either over less than 0.2 eV or, if that minimum is no hop away, by a way no higher than its lowest hop. Values are for the settled form unless they say otherwise. H was searched throughout one sphere, of radius 3.5 Å about an O, so its forms lie at different places. At +1 it's a hydroxyl. At −1 it was searched as H⁻ on metal, and separately as a hydroxyl beside two electrons that metals trap within 4.2 Å of the H, and a level takes the lower of those in each method unless it says otherwise. That second search mostly began by drawing two metals together as the O between them made way. It had no learned potential, hops or settling, so how fast its form arises is unknown, and charge 0 wasn't started from it. A formation energy has the Fermi level at the conduction edge, counts O from ½O₂ and H from ½H₂ at rest, and has Kumagai and Oba's correction for a charge's images. A level (q/q′) is the Fermi level at which those charges tie. Levels are counted from the same method's conduction edge in the perfect cell, with its atoms at rest, so a negative one is in the gap and a positive one in the band. That edge is at Γ, from a 2×2×2 mesh. Electrons that spread over more than a quarter of the atoms are the band's, and give no value. Atoms' shares and charges, lengths and harmonic wavenumbers are r²SCAN's. A free energy adds the ideal gas and three modes for each atom that comes or goes, and no other change in the film's vibrations or edges. To see whether the glass itself had relaxed, each full shell's form was undone, with any missing O put back in the best of up to 25 holes. A form one hop away wasn't, and may include such a gain. It's the end of one of the lowest few hops, and others may end lower. In, Ga and Zn count as bonded to O within 2.65, 2.35 and 2.5 Å, and to H within 2.45, 2.2 and 2.25. A bond to O is broken or made if it passes that by 0.15 Å on both sides. Coordinates are in Å from the O, the vacant site, the H or the middle of two H.", "film's_making": "The film is modelled by 6 cubic, periodic and stoichiometric cells of 150 atoms, with no surface and no hydrogen of their own. A learned potential cooled each from a melt, at 30 K/ps from 1,900 to 700 K, at no pressure. Most compositions were cooled more slowly, but those like this one then tend to crystallise. 2 more of this film's cells were dropped for beginning to crystallise. r²SCAN relaxed the cells to zero pressure, though a cube keeps a shear stress of about 1 GPa, and aged them: it put a vacancy (neutral, and +2) or a proton at each O, or a hydride beside each metal atom, relaxed, undid that and relaxed again, and kept any form that was over 0.04 eV lower with no O–O or metal–metal bond. A wider search can still find lower ones. A sputtered or ALD film isn't made so, and its structure may differ.", "known_errors": "At 34 sites r²SCAN's search was repeated with twice the effort and another seed. Of their 60 forms, 49 kept their energy within 0.05 eV. Seven came out lower, by up to 0.4 eV (about 30% of r²SCAN's gap), and four higher, by up to 0.75. Forms in five compositions were relaxed again in cells eight times as large, in r²SCAN at the lower cutoff and with no new search. Some bare vacancies then gave their electrons to the band, and fell by 0.4 to 1.5 eV (30% of r²SCAN's gap or more), so the small cell can hold forms that a film wouldn't. They were all three neutral ones whose filled level lay within 0.3 eV of the conduction edge, three of 13 from there to 0.7, and seven of nine at +1 within 0.6, but none of 13 deeper forms. With electrons kept at the defect, 39 levels moved by 0.05 eV (root mean square; 4% of that gap), and 81 formation energies by 0.06, but 20 others, in which more than five atoms move over 0.5 Å, by 0.18 (15%). At the same structures, 16 r²SCAN levels differed in VASP by 0.04 eV, and 40 formation energies by 0.07 (root mean squares; 3 and 5% of the gap). From each method's conduction edge, 29 levels lay on average 0.57 eV higher in r²SCAN than in the RPA with G₀W₀'s edge, and 0.40 higher in HSE06 (19 and 14% of G₀W₀'s gap). DD-PBE0's and HISS's differed from the RPA's by 2 and 5% of it (root mean squares), though their gaps are 17% wider. Those tests were made before the hydroxyl was searched at −1. With about twice the starts its energy stayed within 0.05 eV at 17 of 24 sites, fell at six, by up to 0.3 eV (about 25% of r²SCAN's gap), and rose at one, by 0.4. A site then also starts from the whole cell's other minima, which lowered about one in eight, by a median of 0.3 eV and up to 1.2. Others may be missed by as much. In cells eight times as large, 20 forms with two electrons trapped beside one H were relaxed again too. Five of the nine whose filled level lay over r²SCAN's conduction edge or within 0.3 eV of it gave them to the band, but none of 11 deeper ones. With their electrons kept, their levels moved by 0.05 eV (root mean square; 3% of r²SCAN's gap). With the hydroxyl, 13 r²SCAN levels differed in VASP by 0.02 eV (2% of the gap), and 11 lay on average 0.57 eV over the RPA's, HSE06's 0.36 over, DD-PBE0's 0.04 under and HISS's 0.06 over (19, 12, 1 and 2% of G₀W₀'s gap). The correction for images puts its whole charge at the H, which by a model of two point charges lowers its level by about 0.02 eV.", "lab_check": "We found no measured thermodynamic level or formation energy of this defect in an amorphous film, so those and their trends with composition are unchecked. r²SCAN and HSE06 make H a shallow donor in crystalline ZnO, In₂O₃ and β-Ga₂O₃, as H or muonium is observed to be, while DD-PBE0 and HISS put its (+1/−1) level 0.3 eV under β-Ga₂O₃'s conduction edge. In dense amorphous InGaZnO₄ each method makes the lowest H⁺ stabler than the lowest H⁻ up to the conduction edge, in all eight cells, and in HSE06 no neutral atom was stable at any of 58 sites, as measured carriers and muons imply. A hydroxyl beside two trapped electrons, which was searched after that check, is stabler than the cell's lowest H⁺ at the edge in one of them in DD-PBE0 and HISS, and in none in r²SCAN or HSE06. With no bar set, H⁻'s filled level there (at the 50 or so sites where it stood out from the valence band) was on average 27% shallower in HSE06 than a measured state that grows with H but may be OH's, and 3 to 6% deeper in HISS and DD-PBE0. Five of hydrogen's harmonic wavenumbers in crystalline ZnO and In₂O₃ were 5.3% from measured ones in r²SCAN (root mean square, with the stretches' anharmonicity taken out), which just misses our bar of 5%. HSE06's gap of amorphous InGaZnO₄ is 21% under measured ones, and DD-PBE0's and HISS's are 8 to 9% over.", "cell": {"atoms": "In12 Zn60 O78", "side_Å": 12.24, "film's_density_g/cm³": 5.92}, "site": "cell 3, site 88, an O that was chosen at random, apart from its cell's others", "cell's_gap_eV": {"r²SCAN": 0.87, "HSE06": 1.99, "DD-PBE0": 2.71, "HISS": 2.87, "HSE06, relaxed": 2.01}, "calculated_static_permittivity_in_the_correction": 12.1, "charges": [{"charge": "+1", "starting_structures": "51, of which 6 went to another place or bonding", "hydrogen_is": "a hydroxyl", "hydrogen": [{"nearest_O_Å": 1.011, "next_O_Å": 1.63, "between_those_O_Å": 2.63, "nearest_O's_metals": "Zn at 1.95 Å (4 O), Zn at 2.07 Å (4 O), Zn at 2.17 Å (4 O)", "Bader_charge_e": 0.62}], "from_the_chosen_site_Å": 4.16, "film's_change": {"furthest_move": "Zn by 1.01 Å", "move_over_0.5_Å": "6 Zn and 2 O", "bonds_broken": "6 Zn–O", "bonds_made": "4 Zn–O"}, "atoms_within_3.5_Å_xyz": "H 0.00 0.00 0.00; O 0.01 -0.63 -0.79; O -0.08 1.24 1.05; Zn -1.10 1.95 -0.46; Zn 1.01 -2.21 -0.24; Zn 0.24 0.35 -2.72; Zn -1.58 -1.88 -1.25; Zn -0.80 0.49 2.69; Zn 1.61 2.15 1.28; O -1.40 1.32 -2.52; O -2.37 -0.53 2.06; Zn -3.27 -0.21 0.36; O 2.89 1.82 -0.22; O -2.99 1.74 0.00", "H's_wavenumbers_cm⁻¹": [2805, 1211, 996], "formation_energy_eV": {"r²SCAN": -1.26, "HSE06": -1.16, "DD-PBE0": -0.85, "HISS": -0.93, "HSE06, relaxed": -1.14}, "of_which_the_images'_correction_in_r²SCAN_eV": 0.1}, {"charge": "0", "searched_without": "any start from the hydroxyl beside trapped electrons, which with one electron may be a form too, and the lowest", "starting_structures": "2, of which 1 trapped their charge elsewhere in the film and 1 gave electrons to the conduction band", "no_form": "r²SCAN found none here, and the hybrids weren't tried."}, {"charge": "−1", "searched_as": "H⁻ on metal", "starting_structures": "45, of which 6 went to another place or bonding and 4 gave electrons to the conduction band", "hydrogen_is": "H on metal", "hydrogen": [{"nearest_O_Å": 2.395, "its_metals": "Zn at 1.58 Å (3 O), Zn at 1.81 Å (4 O), Zn at 2.16 Å (4 O)", "Bader_charge_e": -0.41}], "from_the_chosen_site_Å": 2.28, "film's_change": {"furthest_move": "O by 1.15 Å", "move_over_0.5_Å": "2 O", "bonds_broken": "3 Zn–O", "bonds_made": "3 Zn–O"}, "atoms_within_3.5_Å_xyz": "H 0.00 0.00 0.00; Zn 1.37 -0.58 -0.53; Zn 0.21 1.80 0.06; Zn -2.09 -0.12 -0.52; O -1.23 1.62 -1.27; O 0.64 1.41 2.18; O 2.44 -0.75 1.16; O -1.74 -1.81 -1.30; O -2.48 -0.87 1.37; O 1.45 -2.50 -0.98; O 2.16 2.26 -0.39; Zn 1.57 -0.24 2.84; Zn -1.34 -2.38 1.88; O 2.61 -0.25 -2.04; Zn -0.35 -3.15 -1.25", "H's_wavenumbers_cm⁻¹": [1651, 929, 657], "highest_filled_Kohn–Sham_level_with_over_8%_on_H,_where_near_or_over_the_valence_edge_eV": {"HSE06": -1.78, "DD-PBE0": -2.5, "HISS": -2.61, "HSE06, relaxed": -1.81}, "formation_energy_eV": {"r²SCAN": 1.19, "HSE06": 1.01, "DD-PBE0": 0.68, "HISS": 0.56, "HSE06, relaxed": 0.99}, "of_which_the_images'_correction_in_r²SCAN_eV": 0.09, "to_add_for_a_free_energy_eV": {"for its H, against 0.05 bar of H₂": {"100 °C": 0.32}}}, {"charge": "−1", "searched_as": "a hydroxyl beside two trapped electrons", "starting_structures": "102, of which 74 gave electrons to the conduction band, 1 trapped their charge elsewhere in the film and 1 went to another place or bonding. The structure given was relaxed from a minimum of another search in this cell", "hydrogen_is": "a hydroxyl", "hydrogen": [{"nearest_O_Å": 1.014, "next_O_Å": 1.54, "between_those_O_Å": 2.54, "nearest_O's_metals": "Zn at 1.97 Å (3 O), Zn at 2.04 Å (4 O), Zn at 2.10 Å (5 O)", "Bader_charge_e": 0.63}], "trapped_electrons": {"of_the_highest_filled_level": "Zn with 2 O has 24% (and gains 0.64 e), Zn with 3 O has 19% (and gains 0.43 e)", "closest_of_those_metals": "Zn–Zn at 2.36 Å, against 3.32 in the perfect film"}, "from_the_chosen_site_Å": 2.75, "film's_change": {"furthest_move": "O by 1.92 Å", "move_over_0.5_Å": "2 O and 2 Zn", "bonds_broken": "1 In–O and 3 Zn–O", "bonds_made": "1 Zn–O"}, "atoms_within_3.5_Å_xyz": "H 0.00 0.00 0.00; O -0.30 -0.20 -0.95; O 0.70 0.47 1.28; Zn 0.26 1.36 -2.00; Zn 0.96 -1.66 -1.77; Zn 1.60 -1.25 1.68; Zn -0.81 0.84 2.45; Zn -2.01 -1.14 -1.53; In 2.06 1.85 0.37; O 2.24 -1.70 -0.12; O 0.31 2.86 -0.56; O 2.25 1.43 -1.66; O -2.58 -1.91 0.24; Zn -3.20 0.13 0.42; Zn -1.32 2.98 0.41; O -0.86 -2.30 -2.46", "H's_wavenumbers_cm⁻¹": [2734, 1134, 1092], "trapped_electrons'_Kohn–Sham_level_eV": {"r²SCAN": -0.13, "HSE06": -0.7, "DD-PBE0": -1.37, "HISS": -1.16, "HSE06, relaxed": -0.73}, "formation_energy_eV": {"r²SCAN": 0.72, "HSE06": 0.46, "DD-PBE0": 0.14, "HISS": 0.01, "HSE06, relaxed": 0.43}, "of_which_the_images'_correction_in_r²SCAN_eV": 0.1, "relaxed_at_+1,_in_r²SCAN_at_the_lower_cutoff": {"over_the_form_given_at_+1_eV": 1.07, "film's_furthest_atom_from_its_first_place_Å": 1.49}}], "level_(+1/−1)_from_the_conduction_edge_eV": {"r²SCAN": 0.99, "HSE06": 0.81, "DD-PBE0": 0.49, "HISS": 0.47, "HSE06, relaxed": 0.79}, "that_level_with_each_form_at_−1_eV": {"searched as H⁻ on metal": {"r²SCAN": 1.22, "HSE06": 1.08, "DD-PBE0": 0.77, "HISS": 0.75, "HSE06, relaxed": 1.06}, "searched as a hydroxyl beside two trapped electrons": {"r²SCAN": 0.99, "HSE06": 0.81, "DD-PBE0": 0.49, "HISS": 0.47, "HSE06, relaxed": 0.79}}, "stable_charge_at_the_conduction_edge,_before_any_hop": {"r²SCAN": "+1", "HSE06": "+1", "DD-PBE0": "+1", "HISS": "+1", "HSE06, relaxed": "+1"}, "those_methods_agree_on_it": true, "repeats": [{"method": "Exact exchange with RPA correlation in our DFT code, on r²SCAN's orbitals, with a screening cutoff of 200 eV and at the same k-point and structures. The program warns of so coarse a mesh, but in one InGaZnO₄ cell a 2×2×2 one moved a level and two barriers by under 0.01 eV (about 1% of a barrier). The gap and the edge are G₀W₀'s, on r²SCAN, with a 2×2×2 mesh and a screening cutoff of 100 eV, and the images' correction is r²SCAN's.", "cell's_gap_eV": 2.31, "level_(+1/−1)_with_the_first_form_at_−1,_from_the_conduction_edge_eV": 0.69}], "notes": ["At charge +1, it settled outside the places or the bonding that were searched, and the values are for where it went.", "In the first form at −1, the film doesn't go back once the defect is undone, but in r²SCAN stays 0.36 eV over where it began.", "In the second form at −1, in r²SCAN, the highest filled level lies over the conduction edge or within 0.3 eV of it, so in a larger cell the band may take its electrons."], "note_on_the_runs": "A run of rough relaxations has up to four, with the time of all and the steps of the longest.", "run_times": ["rough r²SCAN relaxations of a search, in our DFT code, 60 runs (150 to 151 atoms): 36 to 1,360 s each on 4 vCPUs (AMD EPYC, Intel Xeon).", "relaxations with a learned potential, and not DFT, 2 runs (151 atoms): 6 to 7 s each on one shared H100.", "r²SCAN relaxation and single point, in our DFT code, 6 runs (150 to 151 atoms): 129 to 564 s each on 8 vCPUs (AMD EPYC, Intel Xeon).", "single points in HSE06, DD-PBE0, HISS, with the search for lower states, in our DFT code, 4 runs (150 to 151 atoms): 37 to 50 s each on one H100.", "HSE06 relaxation and single point, in our DFT code, 4 runs (150 to 151 atoms): 20 to 28 s each on one H100.", "r²SCAN force constants by finite differences, in our DFT code, 3 runs (151 atoms): 279 to 598 s each on 8 vCPUs (AMD EPYC, Intel Xeon).", "the molecule H₂ in each method, in our DFT code (2 atoms): 64 s on one H200.", "single point with r²SCAN, then GW, in our DFT code (150 atoms): 41 s on one H100.", "single point with r²SCAN, then the RPA, in our DFT code, 2 runs (151 atoms): 71 to 73 s each on one H100.", "single points in r²SCAN, HSE06, DD-PBE0, HISS, with the search for lower states, in our DFT code (150 atoms): 119 s on one H100.", "single points in HSE06, with the search for lower states, in our DFT code (150 atoms): 34 s on one H100."]}